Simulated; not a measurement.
{"formula": "NpHfS4", "space_group": "C2/m", "property": "magnetic ground state among collinear orders", "method": {"name": "r²SCAN+rVV10", "program": "dft", "known_error": "On compounds of Ce, Yb and the actinides in our tests, it told rightly whether a magnet has a net moment or is an antiferromagnet in 29 of 41, and gave moments to 30 of 43 that have no magnetic order."}, "notes": ["The moments are spins alone, and a site's is that within a sphere whose radius is about 0.4 of its atom's shortest bond.", "The values with spin–orbit coupling rest on a further run, with no atom moved and the spins started along c. All the others leave it out. A small change in an actinide's spin doesn't show that the coupling matters little.", "A partly filled 5f shell has several states in r²SCAN, and a calculation can end in one that is up to 0.1 eV per atom above the lowest, with another gap and another ranking of the magnetic orders.", "The moments on neptunium are the spins alone, without the orbital moment, which opposes the spin and is usually as large or larger. The real moments on neptunium, and their order, may be quite different, or they may vanish.", "r²SCAN puts the filled 5f levels of neptunium too high and the empty ones too low, so the real gap may be much wider than r²SCAN's."], "caution": "Some of these results are doubtful; see the notes after them.", "values": {"magnetic_order": "antiferromagnetic", "kind_of_order_is_decided_in_this_method": false, "net_moment_μB_per_formula_unit": 0.0, "site_moments_μB": {"Np": [2.9, -2.9]}, "with_spin_orbit": {"sizes_of_spin_moments_μB": {"Np": 2.75}}, "without_it_on_the_same_k_points": {"sizes_of_spin_moments_μB": {"Np": 2.9}}, "list_of_orders": [{"order": "the ground state's order (spins opposed in all of the Np–Np pairs at 3.82 Å, half at 6.24 Å and none at 6.69 Å)", "energy_meV_per_magnetic_atom": -218}, {"order": "spins opposed in all of the Np–Np pairs at 3.82 Å, half at 6.24 Å and all at 6.69 Å", "energy_meV_per_magnetic_atom": -138}, {"order": "parallel spins", "energy_meV_per_magnetic_atom": 0}, {"order": "spins opposed in none of the Np–Np pairs at 3.82 Å, all at 6.24 Å and none at 6.69 Å", "energy_meV_per_magnetic_atom": 0.9}]}, "structure": {"cell": {"a": 11.92, "b": 3.827, "c": 6.67, "beta": 101.36}, "sites": [["Np", "2a", 0, 0, 0], ["Hf", "2d", 0, 0.5, 0.5], ["S", "4i", 0.1183, 0, 0.3873], ["S", "4i", 0.3785, 0, 0.1435]], "relaxed_in": "r²SCAN+rVV10", "starting_structure": "a calculated one from the Alexandria database"}, "ground_state": {"method": "r²SCAN+rVV10", "program": "dft", "energy_above_hull_meV_per_atom": 86}, "notes_on_the_results": {"notes": ["By their coarse meshes of k-points, the list's energies can be several meV off.", "The magnetic order is undecided, since the states that were compared may fill their orbitals differently. The values are for the one that ends lowest. Spins are opposed in all of the Np–Np pairs at 3.83 Å. The spins form alternating (110) layers, 3.6 Å apart.", "This is the lowest state, but for one that is told of below, found from 11 collinear starts. The list's distances and energies, per Np, are from rougher runs with fewer k-points, on the structure relaxed from parallel spins. With the two compared states relaxed and with the full k-points, this state lies 52 meV per Np below parallel spins. The list leaves out further states, from +24 up. In the list, the state at +0.9 is a metal.", "An earlier run with moments ended about 19 meV per atom below the ground state that is given, in a state of the electrons that the final runs didn't find again. So the crystal's energy is probably too high by about that, and the differences between its magnetic orders are in doubt.", "The list's differences are far larger than the final runs', so its states probably have other fillings of the orbitals, and those differences aren't couplings of the spins."]}}